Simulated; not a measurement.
{"material": "amorphous SiO₂/largely crystalline HfO₂ with an oxide layer of 50% Mg and 50% Sm", "family": "dipole layers between amorphous silica and largely crystalline hafnia", "design": {"dopant": "Mg", "codopant": "Sm", "share": 50}, "added_cations_1e14_per_cm2": {"Mg": 3.63, "Sm": 3.63}, "method": "Learned potentials made this structure. NEP89 quenched the two films, and PET-MAD relaxed them, and then, with every mass set to 25 u, melted the middle of the stack at 5000 K, held it at 3200 K for 4.5 ps, cooled it to 1400 K in 9 ps and then to 100 K, and relaxed it. r²SCAN in our DFT code at 500 eV (PAW, Γ point, dipole correction) then relaxed it for up to 12 steps, towards 0.12 eV/Å. Atoms tagged 0 stayed where the potentials put them, and those tagged 2 moved as one body. The undoped stacks' and crystalline oxides' values were calculated beforehand in our DFT code, with the same PAW files. A threshold shift is the vacuum step of a blank, which is the same stack with a layer of HfO₂, less this stack's. The learned potential is poor for open 4f shells, so it melted Y in place of Sm, and only the DFT relaxation tells the two apart. There Sm is trivalent, with its 4f electrons held in the core, so their levels are left out of the gap.", "check_against_measurements": "This method missed its check: for six elements, differences between mean shifts were 0.32 V off, where 0.25 was allowed and predicting no change gives 0.44. That supports a large change's direction, and not its size. The other quantities are unchecked. No measured shift was compared for Sm.", "limits": "There is no silicon channel, gate metal or fixed charge, and the layer was put at the interface by hand. The potentials have no explicit long-range electrostatics. PET-MAD's energies favour large dipoles more than r²SCAN's do, so it probably exaggerates differences between layers. The slab's free faces can set its gap. The melt's height is fixed by an assumed volume for each oxide, which the added thickness mostly repeats.", "note": "This is one small glass. Its step scatters from glass to glass by 0.6 to 1.2 V, depending on the layer, so only the mean of many is a prediction. A state's shares are as our DFT code divides it among the atoms, and another division would give other shares.", "caution": "Some of these results are doubtful; see the notes after them.", "zero_of_the_shifts": "The blank only adds HfO₂ to HfO₂, which should shift nothing, yet its vacuum step lies 0.26 ± 0.05 V from that of the stack with no layer, for an unknown cause. So the zero of these shifts is unsure by about that much, and those from the blank were mostly more negative than the measured ones.", "threshold_shift_of_all_cells_V": {"mean": -0.436, "standard_error": 0.072, "cells": 128, "mean_from_the_stack_with_no_layer": -0.172}, "r2SCAN": {"vacuum_step_hafnia_less_silica_eV": -0.234, "slab_gap_eV": 4.017, "highest_filled_state_shares": {"O": 0.95, "Si": 0.02, "Hf": 0.01, "Mg": 0.01, "Sm": 0.01}, "lowest_empty_state_shares": {"O": 0.41, "Si": 0.0, "Hf": 0.59, "Mg": 0.0, "Sm": 0.0}, "threshold_shift_V": -1.69, "largest_force_left_eV_per_angstrom": 0.065, "dopants": {"Mg": {"effective_coordination_number": 4.35, "oxygen_bond_angstrom": 2.053, "share_of_its_oxygens_on_Si": 0.31, "share_of_its_oxygens_on_Hf": 0.75}, "Sm": {"effective_coordination_number": 5.72, "oxygen_bond_angstrom": 2.365, "share_of_its_oxygens_on_Si": 0.48, "share_of_its_oxygens_on_Hf": 0.71}}, "Si_O_Si_bridges": 40, "oxygens_on_one_Si": 15, "O_O_bonds": 0}, "structure_from_the_learned_potentials": {"cell_angstrom": [10.5, 10.5, 29.0], "elements": "O O O O O Si O Si O O O O Si O Si O Si O Si O O O O Si O Si Si Si O Si O O O Si O Si Si O Si Si O O Si O O Si O Si O O O O O O O Si Si O O O O Si O O O O O O Si O O Si O O O O Hf O Hf Hf Hf Hf O O O O O O O Hf O O O O O O Hf O Hf Hf O O O O O O Hf O O O O Hf O Hf O O O Hf O Hf O O O O Hf O O O O O Hf Hf Hf O O Hf Hf O O Hf O Hf Hf Hf Mg O Sm O O O O O O Sm Sm Mg Sm Mg O O O Mg", "tags": "111010001010100110011111111010010001111111010010001100111010000001000010112111222221212221211121221211112122112121212222221122122212111112112112111111111111111111", "positions_angstrom": [[3.815, 2.071, 10.134], [2.534, 7.827, 10.289], [3.71, 4.537, 10.011], [7.817, 4.798, 8.24], [9.502, 4.403, 15.573], [1.522, 1.25, 6.49], [5.402, 3.393, 7.983], [4.64, 0.647, 6.621], [8.857, 9.191, 14.498], [2.52, 8.545, 5.669], [3.316, 6.246, 12.579], [1.077, 5.396, 6.97], [4.306, 0.635, 9.666], [9.558, 6.74, 8.201], [8.636, 4.002, 7.084], [0.525, 0.156, 14.272], [1.214, 6.596, 15.781], [3.071, 0.876, 6.375], [10.462, 2.067, 8.843], [3.665, 8.908, 12.226], [0.216, 6.5, 14.482], [7.561, 6.922, 9.767], [9.026, 0.416, 12.491], [8.201, 4.544, 11.769], [10.258, 2.583, 12.674], [9.296, 5.674, 14.607], [4.813, 10.132, 12.338], [1.106, 8.886, 6.387], [8.82, 5.168, 13.118], [4.436, 5.568, 5.988], [0.708, 10.421, 5.927], [9.904, 1.425, 10.167], [4.964, 9.688, 5.987], [10.241, 6.297, 6.782], [1.336, 2.779, 5.884], [9.906, 9.818, 13.4], [3.692, 7.345, 11.531], [5.08, 7.176, 10.714], [2.95, 3.28, 10.78], [0.494, 1.891, 11.418], [2.324, 7.752, 15.661], [9.175, 4.964, 10.453], [2.011, 4.146, 6.516], [1.288, 2.928, 10.296], [1.316, 8.785, 8.013], [4.153, 4.334, 8.468], [1.575, 0.801, 11.864], [5.995, 3.208, 6.459], [0.04, 7.7, 6.004], [4.352, 5.691, 7.609], [8.27, 6.794, 15.234], [0.112, 8.823, 12.387], [7.597, 3.036, 6.353], [9.241, 5.176, 6.115], [2.925, 10.233, 9.555], [8.683, 1.946, 12.945], [6.615, 6.762, 11.095], [9.753, 3.099, 7.825], [6.048, 9.798, 13.296], [5.626, 4.54, 5.594], [3.855, 8.33, 7.908], [4.02, 8.399, 6.278], [4.667, 7.1, 5.542], [5.421, 1.825, 5.855], [1.115, 1.322, 8.034], [5.242, 10.459, 10.785], [2.792, 3.655, 7.869], [5.012, 0.698, 8.205], [2.661, 8.774, 8.931], [3.067, 4.83, 5.474], [2.892, 3.397, 12.343], [8.626, 5.834, 9.17], [5.03, 3.136, 18.824], [5.879, 8.68, 19.716], [2.249, 2.107, 23.524], [3.262, 0.015, 15.399], [3.916, 1.508, 19.338], [5.241, 6.101, 19.798], [7.499, 8.504, 23.097], [2.248, 5.918, 22.002], [0.499, 8.506, 23.1], [0.499, 3.254, 23.1], [7.499, 7.031, 21.709], [2.511, 3.185, 19.41], [0.498, 9.756, 21.515], [5.028, 3.102, 15.205], [0.5, 1.783, 21.71], [5.75, 7.359, 23.524], [0.499, 4.506, 21.517], [5.848, 6.599, 16.932], [9.247, 9.798, 23.471], [2.113, 2.746, 14.895], [7.829, 1.894, 14.282], [9.52, 0.816, 19.927], [9.248, 2.107, 23.523], [9.874, 8.554, 19.137], [4.0, 8.504, 23.101], [7.498, 1.782, 21.709], [5.812, 3.463, 16.975], [5.748, 5.918, 22.002], [6.758, 1.691, 17.226], [0.771, 9.731, 17.105], [5.819, 0.931, 19.936], [8.687, 3.084, 19.182], [2.248, 7.358, 23.526], [4.423, 5.118, 17.296], [5.748, 0.669, 21.999], [9.249, 7.357, 23.525], [5.613, 6.812, 15.03], [2.433, 6.198, 19.815], [3.997, 4.504, 21.518], [3.789, 4.763, 19.214], [7.498, 9.755, 21.514], [2.757, 9.26, 16.858], [3.997, 9.754, 21.516], [4.15, 0.903, 13.057], [2.246, 9.799, 23.474], [2.248, 0.669, 22.0], [0.499, 7.032, 21.71], [9.249, 0.67, 21.998], [5.748, 2.108, 23.524], [5.748, 4.55, 23.476], [1.985, 5.16, 15.828], [2.322, 8.812, 18.983], [7.498, 3.254, 23.1], [3.999, 1.782, 21.711], [9.046, 6.271, 19.876], [3.998, 7.031, 21.713], [7.496, 4.505, 21.516], [2.246, 4.549, 23.477], [7.637, 1.358, 19.071], [9.249, 5.918, 22.001], [0.621, 10.143, 19.058], [7.846, 9.961, 18.403], [4.11, 0.201, 17.907], [2.292, 1.038, 14.025], [4.061, 7.955, 19.688], [9.248, 4.548, 23.473], [2.145, 0.72, 19.977], [7.904, 8.148, 19.654], [5.749, 9.8, 23.473], [0.272, 2.864, 19.548], [6.972, 8.152, 14.275], [3.999, 3.254, 23.101], [5.91, 9.658, 17.802], [7.507, 7.454, 17.842], [9.238, 8.563, 16.683], [0.227, 4.501, 18.421], [6.494, 9.397, 15.896], [4.455, 7.986, 17.638], [0.24, 6.914, 17.068], [6.728, 5.165, 11.45], [7.073, 4.919, 17.231], [3.417, 4.508, 14.187], [6.0, 0.908, 14.924], [8.659, 4.913, 18.443], [0.669, 3.429, 16.412], [1.7, 9.342, 11.602], [7.102, 7.571, 12.372], [7.95, 2.941, 11.855], [0.551, 1.734, 17.999], [0.46, 6.625, 19.07]]}, "structure_after_r2SCAN": {"cell_angstrom": [10.5, 10.5, 29.0], "elements": "O O O O O Si O Si O O O O Si O Si O Si O Si O O O O Si O Si Si Si O Si O O O Si O Si Si O Si Si O O Si O O Si O Si O O O O O O O Si Si O O O O Si O O O O O O Si O O Si O O O O Hf O Hf Hf Hf Hf O O O O O O O Hf O O O O O O Hf O Hf Hf O O O O O O Hf O O O O Hf O Hf O O O Hf O Hf O O O O Hf O O O O O Hf Hf Hf O O Hf Hf O O Hf O Hf Hf Hf Mg O Sm O O O O O O Sm Sm Mg Sm Mg O O O Mg", "tags": "111010001010100110011111111010010001111111010010001100111010000001000010112111222221212221211121221211112122112121212222221122122212111112112112111111111111111111", "positions_angstrom": [[3.688, 2.089, 10.055], [2.478, 7.822, 10.252], [3.64, 4.544, 9.992], [7.817, 4.798, 8.24], [9.283, 4.534, 15.518], [1.522, 1.25, 6.49], [5.402, 3.393, 7.983], [4.64, 0.647, 6.621], [8.708, 9.295, 14.302], [2.52, 8.545, 5.669], [3.283, 6.308, 12.476], [1.077, 5.396, 6.97], [4.259, 0.67, 9.63], [9.558, 6.74, 8.201], [8.636, 4.002, 7.084], [0.434, 0.224, 14.125], [1.058, 6.729, 15.655], [3.071, 0.876, 6.375], [10.462, 2.067, 8.843], [3.622, 8.963, 12.132], [0.054, 6.584, 14.361], [7.541, 6.947, 9.69], [8.964, 0.505, 12.342], [8.09, 4.59, 11.716], [10.173, 2.646, 12.577], [9.127, 5.785, 14.533], [4.733, 10.212, 12.254], [1.106, 8.886, 6.387], [8.648, 5.241, 13.066], [4.436, 5.568, 5.988], [0.708, 10.421, 5.927], [9.785, 1.36, 10.081], [4.964, 9.688, 5.987], [10.241, 6.297, 6.782], [1.336, 2.779, 5.884], [9.806, 9.883, 13.259], [3.665, 7.403, 11.439], [5.022, 7.229, 10.577], [2.808, 3.286, 10.694], [0.33, 1.846, 11.336], [2.163, 7.888, 15.48], [9.136, 4.984, 10.462], [2.011, 4.146, 6.516], [1.113, 2.892, 10.153], [1.316, 8.785, 8.013], [4.153, 4.334, 8.468], [1.466, 0.802, 11.74], [5.995, 3.208, 6.459], [0.04, 7.7, 6.004], [4.352, 5.691, 7.609], [8.108, 6.916, 15.131], [-0.02, 8.85, 12.265], [7.597, 3.036, 6.353], [9.241, 5.176, 6.115], [2.913, 10.232, 9.532], [8.601, 2.007, 12.866], [6.552, 6.814, 10.978], [9.753, 3.099, 7.825], [5.949, 9.884, 13.222], [5.626, 4.54, 5.594], [3.855, 8.33, 7.908], [4.02, 8.399, 6.278], [4.667, 7.1, 5.542], [5.421, 1.825, 5.855], [1.115, 1.322, 8.034], [5.23, 10.524, 10.728], [2.792, 3.655, 7.869], [5.012, 0.698, 8.205], [2.661, 8.774, 8.931], [3.067, 4.83, 5.474], [2.662, 3.403, 12.248], [8.626, 5.834, 9.17], [4.922, 3.318, 18.684], [5.742, 8.828, 19.581], [2.134, 2.276, 23.349], [3.191, 0.09, 15.186], [3.799, 1.678, 19.148], [5.118, 6.256, 19.616], [7.383, 8.674, 22.922], [2.132, 6.087, 21.826], [0.383, 8.675, 22.924], [0.383, 3.423, 22.924], [7.383, 7.2, 21.534], [2.392, 3.352, 19.205], [0.382, 9.925, 21.339], [4.988, 3.239, 15.091], [0.384, 1.952, 21.534], [5.634, 7.528, 23.348], [0.384, 4.675, 21.341], [5.731, 6.78, 16.782], [9.131, 9.968, 23.295], [2.07, 2.812, 14.814], [7.811, 1.938, 14.229], [9.39, 0.979, 19.777], [9.132, 2.276, 23.348], [9.745, 8.748, 18.988], [3.884, 8.673, 22.925], [7.382, 1.951, 21.534], [5.736, 3.652, 16.86], [5.632, 6.087, 21.826], [6.679, 1.879, 17.099], [0.691, 9.922, 16.95], [5.683, 1.086, 19.758], [8.578, 3.259, 19.01], [2.132, 7.527, 23.35], [4.316, 5.279, 17.101], [5.632, 0.838, 21.823], [9.133, 7.526, 23.349], [5.455, 6.905, 14.863], [2.322, 6.378, 19.642], [3.881, 4.673, 21.343], [3.666, 4.934, 19.032], [7.382, 9.924, 21.338], [2.639, 9.386, 16.687], [3.881, 9.923, 21.34], [4.043, 1.006, 12.889], [2.13, 9.968, 23.298], [2.132, 0.838, 21.824], [0.383, 7.201, 21.535], [9.133, 0.839, 21.823], [5.633, 2.278, 23.348], [5.632, 4.719, 23.3], [1.83, 5.299, 15.74], [2.206, 8.984, 18.815], [7.383, 3.423, 22.924], [3.883, 1.951, 21.535], [8.94, 6.443, 19.718], [3.882, 7.2, 21.538], [7.38, 4.674, 21.341], [2.13, 4.718, 23.301], [7.523, 1.532, 18.95], [9.133, 6.088, 21.825], [0.517, 10.328, 18.906], [7.707, 10.141, 18.274], [4.008, 0.396, 17.687], [2.199, 1.155, 13.862], [3.923, 8.12, 19.543], [9.132, 4.717, 23.297], [2.052, 0.886, 19.81], [7.791, 8.313, 19.537], [5.633, 9.969, 23.297], [0.158, 3.057, 19.439], [6.843, 8.232, 14.14], [3.883, 3.423, 22.925], [5.782, 9.78, 17.727], [7.352, 7.615, 17.756], [9.047, 8.804, 16.561], [0.124, 4.677, 18.314], [6.432, 9.408, 15.838], [4.319, 8.152, 17.482], [0.105, 7.081, 16.934], [6.633, 5.215, 11.338], [6.964, 5.114, 17.099], [3.367, 4.665, 14.138], [5.86, 1.024, 14.895], [8.576, 5.091, 18.268], [0.512, 3.478, 16.276], [1.614, 9.329, 11.568], [7.006, 7.65, 12.242], [7.834, 2.99, 11.795], [0.419, 1.86, 17.921], [0.345, 6.811, 18.918]]}, "notes_on_the_results": {"known_limit": "Where our DFT code holds a lanthanide's 4f shell in the core, it uses pslibrary's PAW files with an added f projector. That projector was set by agreement with VASP, so a repeat in VASP isn't wholly independent. "}, "run_times": ["melt and quench of 2 cells with the learned potential PET-MAD, 64 runs (162 atoms): 2,073 to 5,385 s each on 4 vCPUs (AMD EPYC, Intel Xeon).", "r²SCAN relaxation in our DFT code, 128 runs (162 atoms): 126 to 837 s each on 16 vCPUs (AMD EPYC, Intel Xeon).", "HSE06 single point in our DFT code, 4 runs (162 atoms): 454 to 574 s each on 16 vCPUs (AMD EPYC)."]}